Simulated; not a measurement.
{"formula": "Pd2HfGa", "space_group": "Fm-3m", "property": "relaxed structure and ground state", "method": {"name": "r²SCAN+rVV10", "program": "dft", "spin_orbit_shift_from": {"band gap": "r²SCAN+rVV10+SOC", "formation energy": "r²SCAN+rVV10+SOC"}, "in_general": "The crystal is relaxed with density functional theory in a plane-wave PAW code, using r²SCAN+rVV10, with spin. That is r²SCAN, a meta-GGA functional, with the nonlocal rVV10 term for dispersion forces. DFT starts from a learned potential's guess (PET-MAD or PET-OMat) where that lies near the starting structure, and from the starting structure too where the guess goes far. A few collinear magnetic orders are tried wherever a moment survives, and the relaxation keeps the starting symmetry unless such an order lowers it. All this is at 0 K, for perfectly ordered crystals, without zero-point energy, spin–orbit coupling or a Hubbard U.", "caveats": ["In tests, the formation energies of hafnium's oxides and nitrides differed by up to 0.07 eV per atom between programs that used the same functional."]}, "values": {"volume_Å3_per_atom": 16.01, "density_g_per_cm3": 11.95, "formation_energy_eV_per_atom": -0.753, "cohesive_energy_eV_per_atom": 5.41, "band_gap_eV": 0.0, "formation_energy_with_spin_orbit_eV_per_atom": -0.752, "band_gap_with_spin_orbit_eV": 0.0, "magnetic_order": "none"}, "structure": {"cell": {"a": 6.352}, "sites": [["Pd", "8c", 0.25, 0.25, 0.25], ["Hf", "4a", 0, 0, 0], ["Ga", "4b", 0.5, 0.5, 0.5]], "relaxed_in": "r²SCAN+rVV10", "starting_structure": "a calculated one from the Alexandria database", "before_relaxation": {"space_group": "Fm-3m", "cell": {"a": 6.421}, "sites": [["Pd", "8c", 0.25, 0.25, 0.25], ["Hf", "4a", 0, 0, 0], ["Ga", "4b", 0.5, 0.5, 0.5]]}}, "notes_on_the_results": {"notes": ["Relaxed Pd₂HfGa: space group Fm-3m, 4 atoms in the primitive cell, 16.01 Å³ per atom, 11.95 g/cm³", "Neighbours: Pd has 4 Ga at 2.75 Å, 4 Hf at 2.75 Å and 6 Pd at 3.18 Å. Hf has 8 Pd at 2.75 Å and 6 Ga at 3.18 Å. Ga has 8 Pd at 2.75 Å and 6 Hf at 3.18 Å.", "Formation energy: −0.753 eV per atom, from fcc Pd (space group Fm-3m, ferromagnetic in r²SCAN+rVV10, unlike the real metal; the moments lower it by about 10 meV per atom), hcp Hf (space group P6_3/mmc) and α-Ga (space group Cmce).", "Magnetism: no moments. No lower state came from starting with parallel spins.", "Band gap (r²SCAN+rVV10): none, so it is a metal. The density of states at the Fermi level, averaged over about 0.1 eV, is 0.53 per eV per atom.", "In r²SCAN+rVV10 it is a metal with spin–orbit coupling and without it. The coupling lowers the density of states at the Fermi level by 0.02 per eV per atom, to 0.51.", "In r²SCAN+rVV10 the coupling raises the formation energy by 0.001 eV per atom, to −0.752."]}, "run_times": {"this_calculation": ["The learned potential PET-MAD, first guess at the structure, which DFT may not use (4 atoms): 13 s on 4 vCPUs (Intel Xeon).", "r²SCAN+rVV10 single point, 4 runs (4 atoms): from 4 s (8×8×8 k-mesh, spin-polarised, light settings) to 6 s (5×5×5 k-mesh, spin-polarised) on 4 vCPUs (Intel Xeon), summing to 20 s.", "r²SCAN+rVV10 relaxation (4 atoms, 8×8×8 k-mesh, 5 steps): 6 s on 4 vCPUs (Intel Xeon).", "r²SCAN+rVV10 relaxation (4 atoms, 15×15×15 k-mesh, 3 steps): 9 s on 16 vCPUs (Intel Xeon).", "r²SCAN+rVV10 single point with band energies (4 atoms, 9×9×9 k-mesh, bands at 132 k-points): 8 s on 4 vCPUs (Intel Xeon).", "r²SCAN+rVV10 single point with density of states (4 atoms, 13×13×13 k-mesh): 7 s on 4 vCPUs (Intel Xeon).", "r²SCAN+rVV10+SOC single point with density of states (4 atoms, 13×13×13 k-mesh): 7 s on 16 vCPUs (AMD EPYC).", "Together these used 7.9 vCPU-minutes."]}}